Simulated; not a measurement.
{"formula": "Cs3ThBr7", "space_group": "Cm", "property": "Bader charges", "method": {"name": "r²SCAN+rVV10, with Bader's analysis of the density", "program": "our DFT code", "known_error": "In our tests on over 100 crystals, our DFT code's and VASP's mean charges of an element differed by 0.01 e in the median, and by about 0.3 e at most, in perchlorates, where our DFT code's match a calculation with all the electrons."}, "notes": ["A Bader charge is not an oxidation state: in a salt it's usually smaller, and in an alloy it also counts how the atoms share the space.", "Our own script averages the atoms' charges, and gives any maximum of the density on a bond between two like atoms of a non-metal or metalloid to those atoms.", "The values leave out spin–orbit coupling.", "The remaining notes are on the crystal's structure and ground state.", "The gap of a halide in r²SCAN+rVV10 is typically 25 to 35% too narrow, by our tests.", "With spin–orbit coupling a gap in r²SCAN+rVV10 is usually too narrow, so it needn't be nearer the real one than the gap without."], "structure": {"cell": {"a": 12.094, "b": 10.731, "c": 9.232, "beta": 127.94}, "sites": [["Cs", "2a", 0, 0, 0], ["Cs", "4b", 0.0192, 0.2825, 0.6063], ["Th", "2a", 0.5637, 0, 0.1572], ["Br", "2a", 0.3677, 0, 0.2364], ["Br", "2a", 0.7172, 0, 1.0136], ["Br", "2a", 0.8509, 0, 0.5228], ["Br", "4b", 0.126, 0.2487, 0.317], ["Br", "4b", 0.3743, 0.168, 0.8486]], "relaxed_in": "r²SCAN+rVV10", "starting_structure": "a calculated one from the Alexandria database"}, "values": {"mean_charges_e": {"Cs": 0.85, "Th": 2.48, "Br": -0.72}, "mean_basin_volumes_Å3": {"Cs": 39.4, "Th": 21.1, "Br": 41.7}}, "ground_state": {"method": "r²SCAN+rVV10", "program": "our DFT code", "energy_above_hull_meV_per_atom": 66, "magnetic_order": "none"}, "notes_on_the_results": {"notes": ["The basins leave out 9% of the cell, where the density is under 0.001 electrons per bohr³."]}, "run_times": {"this_property": ["Our DFT code, r²SCAN+rVV10 single point with Bader charges (11 atoms, 80 k-points): 26 s on 16 vCPUs (Intel Xeon)."]}}